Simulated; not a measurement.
{"formula": "PbLu2Te4", "space_group": "P2/m", "property": "band gap", "method": {"name": "HSE06, without phonons or spin–orbit coupling, but for the values that name the coupling", "program": "dft", "known_error": "In our tests on 56 compounds of Tl, Pb or Bi, HSE06 without spin–orbit coupling missed the measured gap by 0.5 eV on average, and was usually too wide."}, "notes": ["The change that spin–orbit coupling makes to the gap is from HSE06 made self-consistent with it.", "In our tests on 16 gaps under 4 eV, HSE06 with the coupling was 0.2 eV narrower than measured on average, and it can be 1 eV narrower in an ionic crystal.", "Coordinates of k are in the reciprocal axes of the conventional cell."], "caution": "The crystal's structure or ground state is in some doubt; see the notes after the results.", "structure": {"cell": {"a": 7.397, "b": 4.329, "c": 7.82, "beta": 107.68}, "sites": [["Pb", "1a", 0, 0, 0], ["Lu", "1f", 0, 0.5, 0.5], ["Lu", "1g", 0.5, 0, 0.5], ["Te", "2m", 0.2456, 0, 0.7294], ["Te", "2n", 0.2638, 0.5, 0.265]], "relaxed_in": "r²SCAN+rVV10", "starting_structure": "a calculated one, made by putting other elements into a structure from the Materials Project or the Crystallography Open Database and relaxing it with the learned potential PET-OMat"}, "values": {"band_gap_eV": 1.68, "gap_type": "indirect", "valence_top_at": "zone-boundary point k = (0, 0, 0.5)", "conduction_bottom_at": "zone-boundary point k = (0.5, 0.5, 0)", "least_direct_gap_eV": 1.81, "least_direct_gap_at": "Γ", "band_gap_with_spin_orbit_eV": 1.17, "least_direct_gap_with_spin_orbit_eV": 1.26}, "ground_state": {"method": "r²SCAN+rVV10", "program": "dft", "energy_above_hull_meV_per_atom": 37, "band_gap_eV": 1.41, "band_gap_with_spin_orbit_eV": 0.91, "magnetic_order": "none"}, "notes_on_the_results": {"notes": ["The remaining notes are on the crystal's structure and ground state.", "Another structure of this formula, one built by analogy with a form of PbLu₂S₄, in space group Pnma, lies 9 meV per atom below the crystal."]}, "run_times": {"this_property": ["HSE06 single point with band energies (7 atoms, 72 k-points, bands at 5 k-points): 24 s on 16 vCPUs (AMD EPYC).", "HSE06 single point (7 atoms, 16 k-points): 17 s on 16 vCPUs (AMD EPYC).", "HSE06+SOC single point (7 atoms, 16 k-points): 56 s on 16 vCPUs (AMD EPYC).", "Together these used 26 vCPU-minutes."]}}